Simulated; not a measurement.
{"formula": "NaFeO2", "space_group": "Pna2_1", "property": "magnetic ground state among collinear orders", "method": {"name": "r²SCAN+U (U = 2.5 eV on Fe)", "program": "dft", "known_error": "On oxides and halides with a U in our tests, it told rightly whether a magnet has a net moment or is an antiferromagnet in 158 of 184, missed measured ordered moments by 0.3 μB on average, and gave an order to 10 of 11 that really have none. Its competing phases and elements may have used any of our builds. Put on one zero, their energies agreed within 0.13 meV per atom in nine of ten, but about one magnetic run in fifty ended in another state."}, "notes": ["The moments are spins alone, and a site's is that within a sphere whose radius is about 0.4 of its atom's shortest bond.", "In our tests on oxides, the gap in r²SCAN with a U missed measured ones by 0.5 eV on average, and was about as often too wide as too narrow."], "caution": "Some of these results are doubtful; see the notes after them.", "structure": {"cell": {"a": 5.693, "b": 7.106, "c": 5.373}, "sites": [["Na", "4a", 0.0765, 0.1223, 0], ["Fe", "4a", 0.0691, 0.6268, 0.0135], ["O", "4a", 0.0452, 0.5897, 0.3575], ["O", "4a", 0.1129, 0.1611, 0.4316]], "relaxed_in": "r²SCAN+U (U = 2.5 eV on Fe)", "starting_structure": "a measured one from the Crystallography Open Database"}, "values": {"magnetic_order": "antiferromagnetic", "kind_of_order_is_decided_in_this_method": true, "net_moment_μB_per_formula_unit": 0.0, "site_moments_μB": {"Fe": [3.7, -3.7]}, "list_of_orders": [{"order": "the ground state's order (spins opposed in all of the Fe–Fe pairs at 3.33 Å, all at 3.36 Å and all at 6.12 Å)", "energy_meV_per_magnetic_atom": -265}, {"order": "spins opposed in all of the Fe–Fe pairs at 3.33 Å, half at 3.36 Å and half at 6.12 Å", "energy_meV_per_magnetic_atom": -202}, {"order": "spins opposed in half of the Fe–Fe pairs at 3.33 Å, all at 3.36 Å and none at 6.12 Å", "energy_meV_per_magnetic_atom": -200}, {"order": "spins opposed in half of the Fe–Fe pairs at 3.33 Å, all at 3.36 Å and all at 6.12 Å", "energy_meV_per_magnetic_atom": -200}, {"order": "parallel spins", "energy_meV_per_magnetic_atom": 0}]}, "measured": ["Measured on NaFeO2 (R-3m): saturation moment per atom 1.25 μB (in a saturating field, pulsed-field magnetization to 25 T)."], "ground_state": {"method": "r²SCAN+U", "program": "dft", "energy_above_hull_meV_per_atom": 0}, "notes_on_the_results": {"notes": ["By their coarse meshes of k-points, the list's energies can be several meV off.", "Spins are opposed in all of the Fe–Fe pairs at 3.34 Å. The spins form alternating (010) layers, 1.8 Å apart.", "This is the lowest state found from 14 collinear starts. The list's distances and energies, per Fe, are from rougher runs with fewer k-points, on the structure relaxed from parallel spins. With the two compared states relaxed and with the full k-points, this state lies 282 meV per Fe below parallel spins. The list leaves out further states, from −137 up."]}}